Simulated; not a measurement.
{"formula": "Si2SeS3", "space_group": "Cm", "property": "vacancy", "of": {"defect": "Si vacancy", "charge": 0}, "method": {"name": "r²SCAN+rVV10 supercell, relaxed in a fixed cell", "program": "dft", "known_error": "In 25 pure metals the vacancy's energy was 0.3 eV from the measured one on average and up to 1.1 eV off, and five vacancies other than O's in compounds with a gap were 0.2 to 1.1 eV too low; no alloy or metallic compound was checked, and of magnetic compounds only two oxides, whose O vacancies were 0.3 and 0.9 eV too high."}, "notes": ["Only the neutral defect was calculated, though in a crystal with a gap a charged one may cost less.", "The remaining notes are on the crystal's structure and ground state.", "The gap in r²SCAN+rVV10 is typically 20 to 30% too narrow, by our tests."], "values": {"formation_energy_with_its_atom_put_in_its_element_eV": null, "element_as": null, "change_of_net_moment_muB": null}, "structure": {"cell": {"a": 11.173, "b": 5.597, "c": 5.618, "beta": 119.97}, "sites": [["Si", "4b", 0, 0.2472, 0], ["Se", "2a", 0.3722, 0, 0.6461], ["S", "2a", 0.1181, 0, 0.9115], ["S", "2a", 0.6164, 0, 0.3186], ["S", "2a", 0.8865, 0, 0.1012]], "relaxed_in": "r²SCAN+rVV10", "starting_structure": "a calculated one from the Open Quantum Materials Database"}, "ground_state": {"method": "r²SCAN+rVV10", "program": "dft", "energy_above_hull_meV_per_atom": 13, "magnetic_order": "none"}, "notes_on_the_results": {"notes": ["Its energy isn't settled. Of the 41 atoms over 5.6 Å away, it moves 3 by more than the 0.5 Å that is allowed. The largest such move is Si's 0.60 Å, so the supercell may be too small for it, or the crystal unstable. In a supercell of 60 atoms that repeats every 11.2 Å, the calculation gave 4.09 eV for the vacancy, against Si (space group Fd-3m). A lone vacancy's energy in this crystal may be very different, so nothing here counts as a value. A learned potential (PET-OMat) gave DFT its first guess. Ten further starting structures for DFT had a new bond or two between the vacancy's anions, or one anion moved into the empty site. One of the first kind gave the lowest form."]}, "run_times": {"this_property": ["The learned potential PET-OMat, relaxations of a supercell with a vacancy (59 atoms, 1 defect position): 75 s on 16 vCPUs (AMD EPYC).", "r²SCAN+rVV10 relaxation in a fixed cell, 14 runs (5 k-points): from 19 s (59 atoms, 8 steps) to 2.6 min (59 atoms, 23 steps) on 16 vCPUs, summing to 14 min.", "r²SCAN+rVV10 single point, 29 runs: from 13 s to 81 s (both of those: 59 atoms, 5 k-points, spin-polarised) on 16 vCPUs, summing to 15 min.", "r²SCAN+rVV10 single point, 2 runs (6 atoms): 9 s (50 k-points) and 13 s (120 k-points) on 4 vCPUs (Intel Xeon).", "Together these used 8.0 vCPU-hours.", "Its runs, timed or not, include those on the perfect crystal, but not any shared ones behind its element's energy."]}}